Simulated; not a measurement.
{"formula": "PuRuAsH2", "space_group": "Cmcm", "property": "optical response and colour of a metal", "method": {"name": "r²SCAN", "program": "dft", "known_error": "In our tests on 21 metals, its reflectance near 633 nm missed the measured one by 4 percentage points in the median, but by 19 to 28 in copper, TiN and AuAl₂, and in an earlier test by 38 in VN."}, "notes": ["The spectrum is that of independent particles, without local fields or spin–orbit coupling. The free electrons' damping isn't calculated, but taken as 0.1 eV. The transitions between bands are smeared by 0.1 eV, and their lifetimes, which would smooth peaks and dips, are left out.", "A reflectance is a flat surface's at normal incidence, and the colour is that of its mirror reflection in daylight. They and ε are means over polarisations. The film is free-standing and has that mean ε, and the sunlight is AM1.5G. The sphere is far smaller than the wavelength, and a value for a range is a mean over photon energy.", "These are the figures of the magnetic order that is given, and can change much with that order. The plasma energy and colour can be far off if the moments are false. Correlation, which makes the electrons of a narrow f band heavier, is left out, so the real plasma energies are probably lower. r²SCAN misplaces the f levels of Pu, so the transitions from or to them are unreliable.", "The lowest plasmon is taken as the first energy at which ε₁ rises through zero with an ε₂ under 2, or under 5 if that zero is sharp. The strongest peak of energy loss can lie far higher. Over 8 eV ε₁ often grazes zero, so the plasmon can be many eV wide, and another zero could have counted. Its energy hasn't been tested against measurement.", "The remaining notes are on the crystal's structure and ground state.", "A partly filled 5f shell has several states in r²SCAN, and a calculation can end in one that is up to 0.1 eV per atom above the lowest, with another gap and another ranking of the magnetic orders. In our tests, r²SCAN's volumes for metals with moments on plutonium ran from 6% too small to 10% too large.", "The ground state's moments on plutonium are the spins alone, without the orbital moments that spin–orbit coupling brings. The real moments on plutonium, and their order, may be quite different, and in many such metals they vanish.", "DFT can miss strong correlation in the 5f bands of plutonium, so the real states at the Fermi level may be quite different.", "r²SCAN can give a metal moments that are too large, or that the real one lacks, and can choose the wrong order."], "structure": {"cell": {"a": 3.977, "b": 10.528, "c": 5.939}, "sites": [["Pu", "4c", 0, 0.2923, 0.25], ["Ru", "4a", 0, 0, 0], ["As", "4c", 0, 0.5762, 0.25], ["H", "8f", 0, 0.1593, 0.5645]], "relaxed_in": "r²SCAN", "starting_structure": "a calculated one from the Alexandria database"}, "values": {"unscreened_plasma_energy_of_free_electrons_eV": 2.55, "least_unscreened_plasma_energy_over_polarisations_eV": 1.33, "polarisation_of_plasmon_and_onset": "along c", "lowest_plasmon_eV": 18.25, "interband_onset_eV": null, "reflectance_percent": {"450 nm": 39, "550 nm": 45, "633 nm": 47, "650 nm": 47}, "permittivity_at_633_nm": {"ε1": 3.3, "ε2": 16}, "interband_ε2": {"0.5 eV": 38, "0.75 eV": 26, "1 eV": 30, "1.25 eV": 26, "1.5 eV": 18, "2 eV": 15, "3 eV": 9.4, "5 eV": 10}, "colour_CIELAB": {"L*": 73, "a*": -1, "b*": 7, "C*": 7}, "sunlight_absorbed_by_an_opaque_piece_percent": 51, "daylight_through_a_10_nm_film_percent": 32, "width_of_hyperbolic_range_eV": 0.0, "absorption_of_a_small_sphere_in_water_um2_per_um3": {"400 to 700 nm": 17, "700 to 1350 nm": 5.7}, "mean_interband_ε2_from_800_to_2500_nm": 27}, "ground_state": {"method": "r²SCAN", "program": "dft", "energy_above_hull_meV_per_atom": 0, "magnetic_order": "ferromagnetic"}, "notes_on_the_results": {"notes": ["The free electrons' plasma energy is 2.55 eV (2.9 along a, 1.3 along b and 3.0 along c). The plasmon is given for light polarised along c, where the crystal conducts best. That polarisation's ε₁ first rises through zero at 0.76 eV, but with an ε₂ of 26 that is too damped to count as a plasmon. The lowest zero that is sharp, or has little loss, is the plasmon at 18.25 eV.", "For light polarised along c, the ε₂ of the transitions between bands is already over 1 at 0.3 eV, the lowest energy that is looked at, so no onset is given. A clear window, in which it stays under 1 just above the plasmon, is looked for only where the plasmon lies under 5 eV.", "At 633 nm, by axis, ε is 1.1 + 13i along a, 9.0 + 14i along b and −0.40 + 20i along c. Depending on the polarisation, it reflects 45% along a, 42% along b and 54% along c, a contrast of 12 points.", "The absorption of a small sphere of it in water has no strong, clear peak between 0.5 and 5 eV, but rises to 40 μm² per μm³ by 5 eV. The sphere's plasmon needs ε₁ near −3.5 and a small ε₂.", "From 6.07 eV to 7.24 eV, ε₁ is negative for one polarisation and positive for another, and that is the widest of several such stretches. But to count as hyperbolic it has to be larger in size than ε₂ in both, and no such range is 0.05 eV wide. Within that stretch it comes nearest at 6.83 eV, where ε is −0.89 + 7.1i along a, 1.0 + 8.2i along b and 0.03 + 6.3i along c."]}, "run_times": {"this_property": ["r²SCAN single point with independent-particle optics (10 atoms, 800 k-points, 74 empty bands, k·p interpolation between the k-points, spin-polarised): 73 min on 16 vCPUs (Intel Xeon)."]}}